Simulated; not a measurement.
{"formula": "MgPdGa4", "space_group": "Cmcm", "property": "electric field gradients and quadrupole couplings", "method": {"name": "r²SCAN", "program": "our DFT code", "known_error": "In our tests on 74 crystals, 83 quadrupole couplings of various elements lay typically 10% from the measured ones, and within 25% four times in five, though small ones can be far off."}, "notes": ["The gradients are for atoms at rest. Vzz is the tensor's principal value of largest size. A coupling is the size of eQVzz/h, for the isotope's tabulated quadrupole moment Q (Stone, IAEA, INDC(NDS)-0833, 2021). A site's number counts its element's sites in the structure's order.", "The gradient at Pd is what is left of large parts that cancel. In our repeats of gradients over 0.3 × 10²¹ V/m² that passed our other checks, our DFT code's and VASP's sizes differed by over a quarter at 3 of 36 sites of Pd and 12 of 55 of Pt."], "caution": "Some of these results are doubtful; see the notes after them.", "structure": {"cell": {"a": 3.958, "b": 14.324, "c": 7.389}, "sites": [["Mg", "4c", 0, 0.3693, 0.25], ["Pd", "4c", 0, 0.7347, 0.25], ["Ga", "4a", 0, 0, 0], ["Ga", "4c", 0, 0.5585, 0.25], ["Ga", "8f", 0, 0.1774, 0.0521]], "relaxed_in": "r²SCAN", "starting_structure": "a guess, made by putting other elements into a known structure and scaling its cell"}, "values": {"sites": {"Mg": {"Vzz_1e21_V_per_m2": 1.96, "asymmetry": 0.45, "isotope": "25Mg", "quadrupole_coupling_size_MHz": 9.43, "highest_NQR_line_MHz": 2.73}, "Pd": {"Vzz_1e21_V_per_m2": -0.57, "asymmetry": 0.5, "isotope": "105Pd", "quadrupole_coupling_size_MHz": 9.15, "highest_NQR_line_MHz": 2.63}, "Ga1": {"Vzz_1e21_V_per_m2": -9.16, "asymmetry": 0.49, "Vzz_axis": "towards a neighbouring Ga", "isotope": "69Ga", "quadrupole_coupling_size_MHz": 37.9, "highest_NQR_line_MHz": 19.7}, "Ga2": {"Vzz_1e21_V_per_m2": -8.86, "asymmetry": 0.27, "Vzz_axis": "along b (along its bonds to Mg and Pd)", "isotope": "69Ga", "quadrupole_coupling_size_MHz": 36.7, "highest_NQR_line_MHz": 18.6}, "Ga3": {"Vzz_1e21_V_per_m2": -3.23, "asymmetry": 0.22, "Vzz_axis": "at 41° to its shortest bond (to Pd)", "isotope": "69Ga", "quadrupole_coupling_size_MHz": 13.4, "highest_NQR_line_MHz": 6.74}}}, "ground_state": {"method": "r²SCAN", "program": "our DFT code", "energy_above_hull_meV_per_atom": 37, "magnetic_order": "none"}, "notes_on_the_results": {"notes": ["By Löwdin's projections, Ga1's p orbital along the axis of Vzz holds 0.79 electrons, and the two across it 0.67 each on average; Ga2's p orbital along the axis of Vzz holds 0.89 electrons, and the two across it 0.61 each on average; Ga3's p orbital along the axis of Vzz holds 0.87 electrons, and the two across it 0.73 each on average. These counts move charge from anions to cations, so they compare only between sites with like neighbours, and to about 0.03 electron. In our tests such counts followed large changes of a gradient, but not always those of about 10%.", "At Mg and Pd, a coarser mesh of k-points may change the gradient by up to a quarter, or by 0.04 × 10²¹ V/m² where it is small."]}, "run_times": {"this_property": ["Our DFT code, r²SCAN single point with electric field gradients, 2 runs (12 atoms): 9 s (480 k-points) and 30 s (1,120 k-points) on 16 vCPUs.", "Our DFT code, r²SCAN single point (12 atoms, 480 k-points): 13 s on 16 vCPUs (Intel Xeon).", "Together these used 14 vCPU-minutes."]}}